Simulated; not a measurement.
{"formula": "Fr6Co2O5", "space_group": "Cm", "property": "electric field gradients and quadrupole couplings", "method": {"name": "r²SCAN+U+rVV10 (U = 2.3 eV on Co)", "program": "dft", "known_error": "In our tests on 74 crystals, none a known magnet or with a U, 83 quadrupole couplings lay typically 10% from the measured ones, but small ones can be far off, and in four salts with nearly degenerate d orbitals Fe's Mössbauer splittings were mostly 1.6 to 3 times too large."}, "notes": ["The gradients are for atoms at rest. Vzz is the tensor's principal value of largest size. A coupling is the size of eQVzz/h, for the isotope's tabulated quadrupole moment Q (Stone, IAEA, INDC(NDS)-0833, 2021). A site's number counts its element's sites in the structure's order.", "The gradients are those of the magnetic state, whose order, uneven filling of the orbitals or slight distortion can give a site a gradient or an asymmetry that the structure's symmetry forbids. Where it makes a site's atoms differ, the largest is given. An NQR line leaves out the hyperfine field of that order, which would split it.", "The values leave out spin–orbit coupling.", "The remaining notes are on the crystal's structure and ground state.", "Nearly all the compounds of Fr from which the hull is built are copies of like elements' compounds, so a missing competing phase is likelier than usual.", "In our tests on oxides, the gap in r²SCAN with a U missed measured ones by 0.5 eV on average, and was about as often too wide as too narrow.", "r²SCAN+U+rVV10 can choose the wrong magnetic order, or give one to a crystal that really has none."], "caution": "Some of these results are doubtful; see the notes after them.", "structure": {"cell": {"a": 7.507, "b": 12.489, "c": 7.414, "beta": 96.58}, "sites": [["Fr", "2a", 0, 0, 0], ["Fr", "2a", 0.2885, 0, 0.5987], ["Fr", "4b", 0.1394, 0.2877, 0.8055], ["Fr", "4b", 0.1377, 0.2623, 0.3064], ["Co", "2a", 0.4397, 0, 0.1207], ["Co", "2a", 0.8337, 0, 0.5011], ["O", "2a", 0.6149, 0, 0.3343], ["O", "4b", 0.3503, 0.1292, 0.0343], ["O", "4b", 0.4303, 0.3703, 0.5759]], "relaxed_in": "r²SCAN+U+rVV10 (U = 2.3 eV on Co)", "starting_structure": "a guess, made by putting other elements into another crystal's structure, with its cell estimated from like compounds, by learned potentials and a fit to DFT's volumes"}, "values": {"sites": {"Fr1": {"Vzz_1e21_V_per_m2": 18.4, "asymmetry": 0.87}, "Fr2": {"Vzz_1e21_V_per_m2": -28.1, "asymmetry": 0.77}, "Fr3": {"Vzz_1e21_V_per_m2": -13.9, "asymmetry": 0.55}, "Fr4": {"Vzz_1e21_V_per_m2": -10.6, "asymmetry": 0.56}, "Co1": {"Vzz_1e21_V_per_m2": 5.83, "asymmetry": 0.78, "Vzz_axis": "along b", "isotope": "59Co", "quadrupole_coupling_size_MHz": 59.2, "highest_NQR_line_MHz": 11.9}, "Co2": {"Vzz_1e21_V_per_m2": 5.9, "asymmetry": 0.33, "Vzz_axis": "along b", "isotope": "59Co", "quadrupole_coupling_size_MHz": 59.9, "highest_NQR_line_MHz": 12.7}, "O1": {"Vzz_1e21_V_per_m2": 4.71, "asymmetry": 0.09, "isotope": "17O", "quadrupole_coupling_size_MHz": 2.91, "highest_NQR_line_MHz": 0.873}, "O2": {"Vzz_1e21_V_per_m2": 2.78, "asymmetry": 0.49, "isotope": "17O", "quadrupole_coupling_size_MHz": 1.72, "highest_NQR_line_MHz": 0.495}, "O3": {"Vzz_1e21_V_per_m2": 2.74, "asymmetry": 0.48, "isotope": "17O", "quadrupole_coupling_size_MHz": 1.69, "highest_NQR_line_MHz": 0.488}}}, "ground_state": {"method": "r²SCAN+U+rVV10", "program": "dft", "energy_above_hull_meV_per_atom": 9, "magnetic_order": "antiferromagnetic"}, "notes_on_the_results": {"notes": ["By Löwdin's projections, Co1's d orbitals hold 7.30 electrons, and dxy + dx²−y² − (dxz + dyz)/2 − dz² is +0.63, with z along the axis of Vzz; Co2's d orbitals hold 7.29 electrons, and dxy + dx²−y² − (dxz + dyz)/2 − dz² is +0.64, with z along the axis of Vzz. These counts move charge from anions to cations, so they compare only between sites with like neighbours, and to about 0.03 electron. A positive imbalance makes Vzz more positive, but uneven p orbitals, which aren't counted, often outweigh it.", "We haven't compared a gradient at Fr1, Fr2, Fr3 and Fr4 with measurement, so the known error doesn't cover it.", "Where the asymmetry is near 1, Vzz's sign and axis say little.", "The remaining notes are on the crystal's structure and ground state.", "The electrons with a U may settle in several states, and this is the lowest that a search found in this cell."]}, "run_times": {"this_property": ["r²SCAN+U+rVV10 single point with electric field gradients (26 atoms, 64 k-points, spin-polarised): 2.8 min on 16 vCPUs (Intel Xeon).", "r²SCAN+U+rVV10 single point (26 atoms, 64 k-points, spin-polarised): 5.8 min on 16 vCPUs (Intel Xeon).", "Together these used 2.3 vCPU-hours."]}}